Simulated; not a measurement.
{"formula": "FrIF2", "space_group": "R-3m", "property": "refractive index and optical absorption", "method": {"name": "r²SCAN by independent particles, moved to HSE06's gap, without excitons, local fields, phonons or spin–orbit coupling", "program": "dft", "known_error": "In our tests on 54 crystals with direct gaps over 1.2 eV, it missed the refractive index measured below the gap by 3% on average, while Abbe numbers were about a quarter too high, and absorption near the edge was often only half the measured."}, "notes": ["Local fields, which are strong in a molecule or a molecular ion, would lower the index most along its bonds, and can halve the birefringence. If p, d or f levels of I form a band edge, spin–orbit coupling mixes them, which can brighten a weak or forbidden transition, though not one that parity forbids, and can shrink the spread between polarisations.", "The onsets share the error of HSE06's gap. In our tests on 150 semiconductors to which it gave 1 to 4 eV, HSE06 missed the measured gap by 0.3 eV on average, and was up to about 1 eV too narrow in ionic ones.", "Coordinates of k are in the reciprocal axes of the conventional cell.", "The remaining notes are on the crystal's structure and ground state.", "Nearly all the compounds of Fr from which the hull is built are copies of like elements' compounds, so a missing competing phase is likelier than usual.", "The gap of a halide in r²SCAN is typically 25 to 35% too narrow, by our tests.", "With spin–orbit coupling a gap in r²SCAN is usually too narrow, so it needn't be nearer the real one than the gap without."], "caution": "Some of these results are doubtful; see the notes after them.", "values": {"refractive_index_at_long_wavelengths": 1.59, "electronic_permittivity": 2.52, "refractive_index_at_589_nm": 1.61, "refractive_index_at_589_nm_by_polarisation": {"across c": 1.54, "along c": 1.75}, "birefringence_at_long_wavelengths": 0.197, "birefringence_at_589_nm": 0.213, "abbe_number": 38, "onset_of_direct_absorption_at_1_per_μm_eV": 5.87, "onset_above_band_gap_eV": 1.94, "onset_of_direct_absorption_at_10_per_μm_eV": 6.67, "direct_absorption_at_589_nm_per_μm": 0, "efficiency_of_an_ideal_solar_cell_0.5_μm_thick_by_direct_absorption_percent": 0.0}, "structure": {"cell": {"a": 5.124, "c": 18.383}, "sites": [["Fr", "3a", 0, 0, 0], ["I", "3b", 0, 0, 0.5], ["F", "6c", 0, 0, 0.3856]], "relaxed_in": "r²SCAN", "starting_structure": "a guess, made by putting other elements into another crystal's structure, with its cell estimated from like compounds, by learned potentials and a fit to DFT's volumes"}, "ground_state": {"method": "r²SCAN", "program": "dft", "energy_above_hull_meV_per_atom": 0, "magnetic_order": "none"}, "notes_on_the_results": {"notes": ["Every transition is moved up by 0.90 eV, which makes the least direct gap 3.97 eV, as in HSE06. The band gap in HSE06 is 3.93 eV, and without phonons nothing is absorbed between the two.", "The transition across r²SCAN's least direct gap, at the zone-boundary point k = (0, 0, 1.5), is forbidden or nearly so: its Kane energy 2|p|²/m is under 0.01 eV. The first transition at that point whose mean Kane energy is 1 eV or more lies 2.66 eV higher.", "Direct absorption that is under 1 per μm, but can still matter in a thick piece, begins at the least direct gap of 3.97 eV.", "Some polarisation reaches 1 per μm at 5.83 eV, and at 6.60 eV all of them do, a spread of 0.77 eV. By axis, it is first reached at 5.83 eV across c and 6.60 eV along c.", "Up to 11 eV, the mean ε₂, smoothed by 0.1 eV, has peaks of 9.9 at 7.3 eV and 1.7 at 8.6 eV.", "Spin–orbit coupling, which is left out, narrows the least direct gap by 0.30 eV, and may move the onsets by as much."]}, "run_times": {"this_property": ["HSE06 single point with band energies (4 atoms, 49 k-points, bands at 3 k-points): 10 s on 16 vCPUs (Intel Xeon).", "r²SCAN single point with independent-particle optics, 2 runs (4 atoms, 196 k-points): 17 s (1 k-point for the optics, 11 empty bands) and 3.2 min (25 empty bands, k·p interpolation between the k-points) on 4 vCPUs (Intel Xeon).", "Together these used 17 vCPU-minutes."]}}